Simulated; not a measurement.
{"formula": "Mg2Ge2As3P", "space_group": "C2", "property": "infrared spectrum", "method": {"name": "r²SCAN, from the harmonic vibrations at Γ and the Born charges", "program": "dft", "known_error": "In our tests of r²SCAN on 200 measured infrared and Raman lines of 41 crystals, half of the frequencies were within 1.6% and nine in ten within 7%, soft ones worst, but no intensity was compared with a measurement."}, "notes": ["By symmetry, the optical modes are 10A + 11B, seen in both Raman and infrared spectra.", "Only a few kinds of bond are examined in naming a mode's motion, so it may also stretch others.", "The lines are at their harmonic, transverse frequencies. Stability away from Γ wasn't calculated. Intensities are areas, averaged over directions and for a mole of the formula as it's written. A relative one has the largest as 100. Brackets give the direction of the field that is absorbed. Only the main shares of the kinetic energy are given.", "The remaining notes are on the crystal's structure and ground state.", "The gap in r²SCAN is typically 20 to 30% too narrow, by our tests."], "caution": "Some of these results are doubtful; see the notes after them.", "values": {"infrared_active_lines": 21, "strongest_line_cm-1": 363, "its_intensity_km_per_mol": 389, "total_intensity_km_per_mol": 2236, "highest_polar_longitudinal_frequency_cm-1": 381, "lines": [{"frequency_cm-1": 83, "symmetry": "B (⊥ b)", "relative_intensity": 0, "raman_active": true, "kinetic_energy": "As 57%, Mg 19%, Ge 18%"}, {"frequency_cm-1": 84, "symmetry": "A (∥ b)", "relative_intensity": 0, "raman_active": true, "kinetic_energy": "As 61%, Mg 18%, Ge 17%"}, {"frequency_cm-1": 114, "symmetry": "A (∥ b)", "relative_intensity": 0, "raman_active": true, "kinetic_energy": "As 59%, Ge 33%"}, {"frequency_cm-1": 115, "symmetry": "B (⊥ b)", "relative_intensity": 2, "raman_active": true, "kinetic_energy": "As 40%, Ge 28%, Mg 25%"}, {"frequency_cm-1": 123, "symmetry": "B (⊥ b)", "relative_intensity": 1, "raman_active": true, "kinetic_energy": "As 43%, Ge 37%"}, {"frequency_cm-1": 127, "symmetry": "A (∥ b)", "relative_intensity": 0, "raman_active": true, "kinetic_energy": "As 37%, Ge 32%, Mg 25%"}, {"frequency_cm-1": 199, "symmetry": "B (⊥ b)", "relative_intensity": 0, "raman_active": true, "kinetic_energy": "As 57%, P 28%"}, {"frequency_cm-1": 209, "symmetry": "A (∥ b)", "relative_intensity": 0, "raman_active": true, "kinetic_energy": "As 72%, Ge 15%"}, {"frequency_cm-1": 220, "symmetry": "B (⊥ b)", "relative_intensity": 2, "raman_active": true, "kinetic_energy": "As 78%", "motion": "stretches Ge–As"}, {"frequency_cm-1": 243, "symmetry": "B (⊥ b)", "relative_intensity": 0, "raman_active": true, "kinetic_energy": "Ge 60%, Mg 30%", "motion": "stretches Ge–As"}, {"frequency_cm-1": 244, "symmetry": "A (∥ b)", "relative_intensity": 1, "raman_active": true, "kinetic_energy": "Ge 63%, Mg 22%", "motion": "stretches Ge–As"}, {"frequency_cm-1": 260, "symmetry": "B (⊥ b)", "relative_intensity": 38, "raman_active": true, "kinetic_energy": "As 52%, Ge 46%", "motion": "stretches Ge–As"}, {"frequency_cm-1": 262, "symmetry": "A (∥ b)", "relative_intensity": 0, "raman_active": true, "kinetic_energy": "Ge 41%, Mg 35%, As 21%", "motion": "stretches Ge–As"}, {"frequency_cm-1": 264, "symmetry": "A (∥ b)", "relative_intensity": 23, "raman_active": true, "kinetic_energy": "Ge 49%, As 32%, Mg 16%", "motion": "stretches Ge–As"}, {"frequency_cm-1": 276, "symmetry": "B (⊥ b)", "relative_intensity": 54, "raman_active": true, "kinetic_energy": "Mg 70%, As 30%"}, {"frequency_cm-1": 287, "symmetry": "A (∥ b)", "relative_intensity": 11, "raman_active": true, "kinetic_energy": "Mg 66%, As 27%"}, {"frequency_cm-1": 291, "symmetry": "B (⊥ b)", "relative_intensity": 93, "raman_active": true, "kinetic_energy": "Mg 58%, As 31%"}, {"frequency_cm-1": 294, "symmetry": "A (∥ b)", "relative_intensity": 71, "raman_active": true, "kinetic_energy": "Mg 73%, As 25%"}, {"frequency_cm-1": 332, "symmetry": "B (⊥ b)", "relative_intensity": 88, "raman_active": true, "kinetic_energy": "P 49%, Mg 47%"}, {"frequency_cm-1": 357, "symmetry": "B (⊥ b)", "relative_intensity": 87, "raman_active": true, "kinetic_energy": "P 76%, Ge 18%", "motion": "stretches Ge–P"}, {"frequency_cm-1": 363, "symmetry": "A (∥ b)", "relative_intensity": 100, "raman_active": true, "kinetic_energy": "P 65%, Mg 24%"}]}, "structure": {"cell": {"a": 12.411, "b": 5.931, "c": 5.892, "beta": 117.86}, "sites": [["Mg", "4c", 0.1209, 0, 0.8637], ["Ge", "4c", 0.1235, 0.488, 0.3786], ["As", "2a", 0, 0.7149, 0], ["As", "4c", 0.2501, 0.7412, 0.727], ["P", "2b", 0, 0.2741, 0.5]], "relaxed_in": "r²SCAN", "starting_structure": "a calculated one from the Open Quantum Materials Database"}, "ground_state": {"method": "r²SCAN", "program": "dft", "energy_above_hull_meV_per_atom": 12, "magnetic_order": "none"}, "notes_on_the_results": {"notes": ["The second strongest line, at 291 cm⁻¹, is 93% as strong as the strongest, so a small error could make them change places.", "The Born charges, as means over directions and each element's atoms, are 1.90 for Mg, 2.14 for Ge, −1.93 for As and −2.31 for P."]}, "run_times": {"this_property": ["r²SCAN DFPT Γ-point phonons, permittivity and Born charges with their ground state (8 atoms, 135 k-points, 476-point k-mesh for the density and further k-points of its own for the field's response): 2.5 min on 16 vCPUs (AMD EPYC)."]}}